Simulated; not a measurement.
{"formula": "Hf3ZrO8", "space_group": "P1", "property": "point defect", "of": {"defect": "Hf on Zr's site"}, "method": {"name": "r²SCAN supercell at one k-point, searched from several starting structures in PBEsol, corrected for its size, and set against HSE06's band edges", "program": "VASP 6.6.1, with our DFT code for the band edges and the permittivity, and pydefect 0.10.1 for the correction", "known_error": "This sort of defect wasn't checked systematically, but donors' levels deeper than 0.1 eV were 0.4 eV from measured ones on average, and anion vacancies' 0.6 eV; formation energies were 0.5 eV off for Schottky and Frenkel pairs, nearly all in halides, and a like calculation of neutral oxygen vacancies was 0.8 eV off."}, "notes": ["Charges from +2 to −2 were calculated, in a supercell of 96 atoms whose images lie 10.5 Å apart. There, at one mean-value k-point, away from Γ, VASP relaxed 15 defect structures with PBEsol, and then, with r²SCAN, the best at each charge that the defect held. A relaxation stops, often at its first step in the second functional, once it is predicted to gain under 4 meV more in the first or 8 meV in the second, and that gain is counted. One that runs out of steps may have up to 50 meV left. The size correction (after Kumagai and Oba) uses a static permittivity of 20 to 25 by axis.", "Where Hf has a partly filled d or f shell, its levels are less sure, since r²SCAN misplaces such a shell.", "O₂ is taken as no richer than at 1000 K and 1 bar, and all else is at 0 K.", "The remaining notes are on the crystal's structure and ground state.", "The gap in r²SCAN is typically 20 to 30% too narrow, by our tests."], "caution": "Some of these results are doubtful; see the notes after them.", "values": {"host_band_gap_eV": 5.78, "stable_charges": [0], "further_charges_may_be_stable": true, "transition_levels": [], "formation_energy_with_fermi_level_at_valence_band_top_eV": {"0": -0.17}, "formation_energy_with_fermi_level_in_mid_gap_eV": -0.17, "growth_for_these_energies": {"favours_the_defect": "most", "chemical_potentials_from_elements_at_0_K_eV": {"Hf": -9.21, "Zr": -9.03}, "in_equilibrium_with": ["the phases into which the crystal would decompose, in its place", "solid HfO₂ from the Materials Project"]}}, "structure": {"cell": {"a": 5.041, "b": 5.069, "c": 5.256, "alpha": 90.09, "beta": 90.01, "gamma": 90.15}, "sites": [["Hf", "1a", 0, 0, 0], ["Hf", "1a", 0, 0.5007, 0.4353], ["Hf", "1a", 0.5346, 0.5004, 0.9356], ["Zr", "1a", 0.5329, 0.0008, 0.4989], ["O", "1a", 0.1954, 0.1417, 0.3358], ["O", "1a", 0.2008, 0.6429, 0.1035], ["O", "1a", 0.3369, 0.1406, 0.8374], ["O", "1a", 0.3373, 0.6371, 0.6027], ["O", "1a", 0.7301, 0.2514, 0.1981], ["O", "1a", 0.7312, 0.7498, 0.2353], ["O", "1a", 0.8069, 0.2504, 0.7001], ["O", "1a", 0.8076, 0.7491, 0.7367]], "relaxed_in": "r²SCAN", "starting_structure": "an ordered model of a disordered alloy, made by putting other elements into a structure from the Materials Project or the Crystallography Open Database and relaxing it with the learned potential PET-OMat"}, "ground_state": {"method": "r²SCAN", "program": "our DFT code", "energy_above_hull_meV_per_atom": 20, "magnetic_order": "none"}, "repeats": [{"of": "the study of a defect", "report": ["With r²SCAN, our DFT code recomputed the charge states that are stable or nearly so, on VASP's structures, with its own PAW files and elemental energies. The conditions of growth, the permittivity and HSE06's shift of the band edges weren't recomputed. Our DFT code's orbitals weren't examined, so VASP's runs decide which states count, and which of them move with a band edge. VASP's values are in brackets. Counting from the valence-band top, it has (+2/+1) unsettled at 0.39 eV (unsettled at 0.35 eV); (+1/0) at 0.57 eV (0.59 eV). The defect's formation energy in mid-gap is 0.01 eV (−0.17 eV), and its emission peaks at 4.12 eV (4.12 eV). The band is 0.63 eV wide (0.63 eV) at 300 K, but that keeps the phonons' energy from VASP's forces. The light is that of the transition that was picked from VASP's levels, and its relaxation is 1.08 eV (1.08 eV).", "VASP finds no acceptor level, and the states that our DFT code repeated give none.", "The light's figures are only for information in both codes.", "The repeat doesn't remove any doubt that the notes give."], "run_times": {"this_calculation": ["Our DFT code, r²SCAN single point, 4 runs (96 atoms, 1 k-point): from 29 s to 40 s on 4 vCPUs (AMD EPYC), summing to 2.4 min.", "pydefect, finite-size charge corrections, 2 runs: 2 to 3 s each on 4 vCPUs (AMD EPYC).", "Our DFT code, r²SCAN single point with band energies, 2 runs (12 atoms, 128 k-points): 20 s (bands at 26 k-points) and 24 s (bands at 18 k-points) on 4 vCPUs (AMD EPYC).", "Together these used 13 vCPU-minutes."]}}], "notes_on_the_results": {"notes": ["Its formation energy is below zero at every Fermi level, so either the crystal takes up this defect in bulk, or a competing phase that would limit it isn't listed.", "Aligned by the mean electrostatic potential, HSE06's valence-band top lies 0.72 eV below r²SCAN's, and its conduction-band bottom 0.43 eV above r²SCAN's, whose gap is 4.63 eV with the supercell's settings. These values leave out spin–orbit coupling, which narrows the ground state's gap by 0.03 eV. Unless it is said below, a deep level stays put while those edges move, so its depth changes by that edge's shift.", "The charges' crossing (+2/0) lies 0.47 eV above the valence-band top.", "At a charge of 0, it has 7 O at 2.04 to 2.26 Å, where Zr had 7 O at 2.04 to 2.26 Å. At a charge of +2, it has 7 O at 2.00 to 2.28 Å, where Zr had 7 O at 2.04 to 2.26 Å, and lies 0.3 Å off the site, and one O atom has moved 0.9 Å off its site. At a charge of +1 the defect has the localised hole. 65% of its orbital is on one O, with 16% in all on two more O nearby. The first O's 3 bonds to Hf, of 2.04 to 2.14 Å, lengthen by between 0.10 and 0.13 Å.", "These energies put the crystal 20 meV per atom above its competing phases of other formulas, which is within the functional's error, so it is taken as level with them, which narrows the chemical potentials' range or fixes them.", "The following capture's numbers are only for information, and aren't settled, since the energy of one of its two charges isn't. At a charge of +1 the defect can capture an electron from the conduction-band bottom, which frees 5.19 eV. The atoms then move, by 3.0 amu^½ Å in mass-weighted distance, and give 1.08 eV to phonons, so the emission peaks at 4.12 eV. Of that relaxation, 0.30 eV is the correction for the cell's size, mostly for the ions' polarisation beyond it. The motion and its forces are only those within the cell. By the forces that set off that motion, the phonons' mean energy is 49 meV, and so the Huang–Rhys factor is 22. That makes the band 0.54 eV wide at half its height in the cold, and 0.63 eV at 300 K. The two states' parabolas cross 3.9 eV up, which is the classical barrier to capture without light. Any error in HSE06's gap passes into these energies.", "A hole traps itself beside it by 0.59 eV, and in the perfect crystal by 0.54 eV, so the defect hardly binds it, and the energy and levels at a charge of +1 aren't counted. Whether a charge more positive than 0 is stable isn't known, since that turns on an energy that this method can't give.", "These numbers aren't settled, and are only for information. With the Fermi level at the valence-band top, the formation energy came out at −1.11 eV at a charge of +2 and −0.75 eV at +1. A localised carrier's energy is from an orbital of the distorted cell without it, and moves with its band edge from r²SCAN to HSE06. Counted from the valence-band top, the runs put the level (+2/+1) at 0.35 eV and the level (+1/0) at 0.59 eV.", "An electron that might trap itself beside it wasn't sought. This Hf has no valence electron left to give once the defect's charge is 0, so at +2 the further holes are on the host's atoms, some of which may have formed a new bond. Only the nearest neighbours are listed, so longer bonds may be left out. HSE06 often makes so wide a gap too narrow, by a few tenths of an eV or, in the widest, by over 2 eV, so levels may lie further from one edge or both than is given, and one just inside the true gap may be missed. The edges' error also passes into the formation energies of charged states, and of those with a shallow or localised carrier."]}, "run_times": {"this_property": ["Our DFT code, r²SCAN single point (12 atoms, 90 k-points): 11 s on 4 vCPUs (AMD EPYC).", "Our DFT code, HSE06 single point with band energies (12 atoms, 36 k-points, bands at 2 k-points): 37 s on 16 vCPUs (AMD EPYC).", "Our DFT code, r²SCAN single point with band energies (12 atoms, 128 k-points, bands at 4 k-points): 13 s on 4 vCPUs (AMD EPYC).", "Our DFT code, r²SCAN DFPT Γ-point phonons, permittivity and Born charges with their ground state (12 atoms, 90 k-points, 90-point k-mesh for the density and further k-points of its own for the field's response): 76 s on 16 vCPUs (Intel Xeon).", "pydefect, finite-size charge corrections, 19 runs: 2 to 3 s each on 4 vCPUs, summing to 54 s.", "Its runs, timed or not, include those on the perfect crystal, and any on an element, but not those behind its hull of competing phases."]}}